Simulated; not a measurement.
{"formula": "Ba3BiRuIrO9", "space_group": "Cc", "property": "Bader charges", "method": {"name": "r²SCAN, with Bader's analysis of the density", "program": "our DFT code", "known_error": "In our tests on over 100 crystals, our DFT code's and VASP's mean charges of an element differed by 0.01 e in the median, and by about 0.3 e at most, in perchlorates, where our DFT code's match a calculation with all the electrons."}, "notes": ["Sites are numbered by element in the order of the structure's list, and are given only where an element's atoms differ by 0.05 e or more.", "A Bader charge is not an oxidation state: in a salt it's usually smaller, and in an alloy it also counts how the atoms share the space.", "Our own script averages the atoms' charges, and gives any maximum of the density on a bond between two like atoms of a non-metal or metalloid to those atoms.", "The values leave out spin–orbit coupling.", "The remaining notes are on the crystal's structure and ground state.", "The magnetic orders were compared without spin–orbit coupling, which is strong on Ru, and can change which is lowest.", "r²SCAN can choose the wrong magnetic order, or give one to a crystal that really has none."], "caution": "The crystal's structure or ground state is in some doubt; see the notes after the results.", "structure": {"cell": {"a": 5.957, "b": 10.276, "c": 14.764, "beta": 91.84}, "sites": [["Ba", "4a", 0, 0.0054, 0], ["Ba", "4a", 0.0025, 0.3323, 0.3447], ["Ba", "4a", 0.4892, 0.1651, 0.1525], ["Bi", "4a", 0.4943, 0.4992, 0.2481], ["Ru", "4a", 0.0117, 0.3349, 0.9165], ["Ir", "4a", 0.4823, 0.1657, 0.5851], ["O", "4a", 0.0329, 0.1764, 0.8482], ["O", "4a", 0.1915, 0.4062, 0.1798], ["O", "4a", 0.2254, 0.0921, 0.6513], ["O", "4a", 0.2325, 0.2607, 0.0105], ["O", "4a", 0.2635, 0.2401, 0.4894], ["O", "4a", 0.2613, 0.4087, 0.8544], ["O", "4a", 0.3032, 0.0908, 0.3295], ["O", "4a", 0.4608, 0.3273, 0.6594], ["O", "4a", 0.4993, 0.0081, 0.4999]], "relaxed_in": "r²SCAN", "starting_structure": "a calculated one from the Materials Project"}, "values": {"mean_charges_e": {"Ba": 1.62, "Bi": 2.01, "Ru": 1.96, "Ir": 1.7, "O": -1.17}, "charges_of_unlike_sites_e": {"O1": -1.18, "O2": -1.21, "O3": -1.23, "O4": -1.1, "O5": -1.1, "O6": -1.19, "O7": -1.17, "O8": -1.23, "O9": -1.12}, "mean_basin_volumes_Å3": {"Ba": 23.1, "Bi": 15.8, "Ru": 9.7, "Ir": 11.8, "O": 13.2}}, "ground_state": {"method": "r²SCAN", "program": "our DFT code", "energy_above_hull_meV_per_atom": 11, "magnetic_order": "antiferromagnetic"}, "notes_on_the_results": {"notes": ["The remaining notes are on the crystal's structure and ground state.", "The ground state's band edges weren't searched for again with spin–orbit coupling, so its gap with that may be too wide.", "Without a U, the gap in r²SCAN of a compound with moments on an open d shell can be several times too narrow."]}, "run_times": {"this_property": ["Our DFT code, r²SCAN single point with Bader charges (60 atoms, 48 k-points, spin-polarised): 11 min on 16 vCPUs (AMD EPYC)."]}}